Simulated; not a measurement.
{"formula": "K2CaCu2Cl6", "space_group": "C2/m", "property": "electric field gradients and quadrupole couplings", "method": {"name": "r²SCAN+rVV10", "program": "dft", "known_error": "In our tests on 74 crystals, 83 quadrupole couplings of various elements lay typically 10% from the measured ones, and within 25% four times in five, though small ones can be far off."}, "notes": ["The gradients are for atoms at rest. Vzz is the tensor's principal value of largest size. A coupling is the size of eQVzz/h, for the isotope's tabulated quadrupole moment Q (Stone, IAEA, INDC(NDS)-0833, 2021). A site's number counts its element's sites in the structure's order.", "The remaining notes are on the crystal's structure and ground state.", "r²SCAN binds monovalent Cu in halides too weakly against divalent Cu and the metal, by 0.3 to 0.5 eV for each Cu atom in our tests against measurement. So it makes the real CuCl, CuBr and CuI unstable, and halides with less Cu too stable.", "r²SCAN+rVV10 puts Cu's and Ag's filled d levels too high, so such a compound's gap is typically 1 to 2 eV too narrow, and can close."], "structure": {"cell": {"a": 12.514, "b": 7.249, "c": 7.339, "beta": 120.87}, "sites": [["K", "4i", 0.2332, 0, 0.7009], ["Ca", "2a", 0, 0, 0], ["Cu", "4i", 0.4505, 0, 0.294], ["Cl", "4i", 0.2451, 0, 0.1323], ["Cl", "8j", 0.0599, 0.2491, 0.313]], "relaxed_in": "r²SCAN+rVV10", "starting_structure": "a calculated one from the Alexandria database"}, "values": {"sites": {"K": {"Vzz_1e21_V_per_m2": -0.72, "asymmetry": 0.39, "isotope": "39K", "quadrupole_coupling_size_MHz": 1.05, "highest_NQR_line_MHz": 0.536}, "Ca": {"Vzz_1e21_V_per_m2": -1.02, "asymmetry": 0.56, "isotope": "43Ca", "quadrupole_coupling_size_MHz": 1.0, "highest_NQR_line_MHz": 0.208}, "Cu": {"Vzz_1e21_V_per_m2": 11.8, "asymmetry": 0.05, "Vzz_axis": "at 79° to its shortest bond (to Cl)", "isotope": "63Cu", "quadrupole_coupling_size_MHz": 62.6, "highest_NQR_line_MHz": 31.3}, "Cl1": {"Vzz_1e21_V_per_m2": 9.08, "asymmetry": 0.11, "isotope": "35Cl", "quadrupole_coupling_size_MHz": 17.9, "highest_NQR_line_MHz": 8.99}, "Cl2": {"Vzz_1e21_V_per_m2": 6.96, "asymmetry": 0.34, "isotope": "35Cl", "quadrupole_coupling_size_MHz": 13.8, "highest_NQR_line_MHz": 7.01}}}, "ground_state": {"method": "r²SCAN+rVV10", "program": "dft", "energy_above_hull_meV_per_atom": 54, "magnetic_order": "none"}, "notes_on_the_results": {"notes": ["By Löwdin's projections, Cu's d orbitals hold 9.86 electrons, and dxy + dx²−y² − (dxz + dyz)/2 − dz² is +0.03, with z along the axis of Vzz. These counts move charge from anions to cations, so they compare only between sites with like neighbours, and to about 0.03 electron. A positive imbalance makes Vzz more positive, but uneven p orbitals, which aren't counted, often outweigh it."]}, "run_times": {"this_property": ["r²SCAN+rVV10 single point with electric field gradients (11 atoms, 5×5×5 k-mesh): 8 s on 16 vCPUs (Intel Xeon).", "r²SCAN+rVV10 single point (11 atoms, 5×5×5 k-mesh): 7 s on 16 vCPUs (Intel Xeon).", "Together these used 4.0 vCPU-minutes."]}}